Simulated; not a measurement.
{"formula": "CsLiFe2Cl8", "space_group": "C2/m", "property": "magnetic ground state among collinear orders", "method": {"name": "r²SCAN+U+rVV10 (U = 2.5 eV on Fe)", "program": "dft", "known_error": "On oxides and halides with a U in our tests, it told rightly whether a magnet has a net moment or is an antiferromagnet in 158 of 184, missed measured ordered moments by 0.3 μB on average, and gave an order to 10 of 11 that really have none. Its competing phases and elements may have used any of our builds. Put on one zero, their energies agreed within 0.13 meV per atom in nine of ten, but about one magnetic run in fifty ended in another state."}, "notes": ["The moments are spins alone, and a site's is that within a sphere whose radius is about 0.4 of its atom's shortest bond.", "A label such as Cl1 counts that element's sites, in the structure's order.", "In our tests on five chlorides and bromides, the gap in r²SCAN with a U was up to 1.5 eV too narrow."], "caution": "Some of these results are doubtful; see the notes after them.", "structure": {"cell": {"a": 10.181, "b": 7.153, "c": 9.5, "beta": 102.24}, "sites": [["Cs", "2a", 0, 0, 0], ["Li", "2c", 0, 0, 0.5], ["Fe", "4i", 0.4033, 0, 0.7005], ["Cl", "4i", 0.2454, 0, 0.5035], ["Cl", "4i", 0.3281, 0, 0.9022], ["Cl", "8j", 0.0354, 0.2525, 0.701]], "relaxed_in": "r²SCAN+U+rVV10 (U = 2.5 eV on Fe)", "starting_structure": "a calculated one from the Alexandria database"}, "values": {"magnetic_order": "antiferromagnetic", "kind_of_order_is_decided_in_this_method": true, "net_moment_μB_per_formula_unit": 0.0, "site_moments_μB": {"Fe": [3.9, -3.9], "Cl1": [0.15, -0.15], "Cl2": [0.15, -0.15], "Cl3": [0.14, -0.14]}, "list_of_orders": [{"order": "the ground state's order (spins opposed in all of the Fe–Fe pairs at 4.64 Å, none at 5.61 Å and half at 5.66 Å)", "energy_meV_per_magnetic_atom": -2.9}, {"order": "spins opposed in all of the Fe–Fe pairs at 4.64 Å, all at 5.61 Å and half at 5.66 Å", "energy_meV_per_magnetic_atom": -2.5}, {"order": "spins opposed in none of the Fe–Fe pairs at 4.64 Å, none at 5.61 Å and half at 5.66 Å", "energy_meV_per_magnetic_atom": -2.1}, {"order": "spins opposed in none of the Fe–Fe pairs at 4.64 Å, all at 5.61 Å and half at 5.66 Å", "energy_meV_per_magnetic_atom": -1.6}, {"order": "parallel spins", "energy_meV_per_magnetic_atom": 0}]}, "ground_state": {"method": "r²SCAN+U+rVV10", "program": "dft", "energy_above_hull_meV_per_atom": 33}, "notes_on_the_results": {"notes": ["By their coarse meshes of k-points, the list's energies can be several meV off.", "Spins are opposed in all of the Fe–Fe pairs at 4.64 Å and in none at 5.61 Å. The spins form (1 1 −1) layers 2.1 to 3.1 Å apart, two up and two down.", "This is the lowest state found from 18 collinear starts. The list's distances and energies, per Fe, are from rougher runs with fewer k-points, on the structure relaxed from parallel spins. With the full k-points, and relaxed only where that promised a gain, this state lies 2.9 meV per Fe below parallel spins. Relaxing this order promised next to no gain, so its structure is the one to which the parallel start relaxed. The list leaves out further states, from −1.0 up."]}}